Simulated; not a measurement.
{"material": "amorphous B₀.₅Si₀.₅N₁.₁₇ on SiGe", "family": "amorphous insulators on silicon, germanium and other cubic channels", "design": {"channel": "SiGe", "host": "Si", "guest": "B", "share": 0.5, "nitrogen": 1}, "what": "one periodic stack of amorphous B₀.₅Si₀.₅N₁.₁₇ and SiGe(001), with two interfaces", "formula": "B40Ge44N104Si84", "method": "A stack is periodic, with two abrupt interfaces on SiGe(001), and has no native oxide, interlayer, hydrogen or fixed charge. The insulator has just enough extra anions to take the electrons of the faces' cut bonds. The channel is an unstrained, ordered cell of eight atoms, and not a random alloy. The insulator was melted and quenched between the faces by the learned potential PET-MAD, with every mass set to 25 u, under restraints that keep the channel whole, its back bonds free of anions, the anions apart and the film unpolarised. Then r²SCAN relaxed it for up to about eight steps at one k-point, with the channel's inner planes held, and lined up the two sides by the potentials at their atoms. The insulator's edges are medians over 5 cells of the glass alone, which PET-MAD quenched and r²SCAN relaxed. They are from PBE0 with 1/ε∞ of exact exchange, in one snapshot of PET-MAD's zero-point and 300 K vibrations. The channel's edges are HSE06's at r²SCAN's lattice, with the valence edge raised as spin–orbit coupling raises r²SCAN's. The code is our DFT code, but for the channel's lattice and spin–orbit shift and the glass's ε∞, which are VASP's.", "check_against_measurements": {"summary": "This method failed its check, against internal photoemission from one group on 12 channels and photoemission from seven groups on silicon. Between channels, a change in the insulator's conduction edge over the channel's valence edge was 0.68 eV off (root mean square), where 0.5 was allowed and predicting no change gives 0.70. A change of insulator was 0.69 eV off for electrons, against 0.64, and 0.87 for holes, against 0.92. Without silica, both were about twice as far off as predicting no change. Against internal photoemission, the conduction edges of insulators other than silica lay 0.5 eV too low on silicon, on average, and 0.5 eV too high on germanium. Barriers for holes were 0.7 eV too high on average, and Al₂O₃'s and HfO₂'s on silicon 0.9 to 2.3 eV too high. Nine of the alloy channels weren't compared, SiGe among them. The channel's gap, which the barrier for electrons subtracts, is unchecked, as are the density, the permittivity and the bonds.", "properties": {}}, "caveats": ["The potential feels no long-range field, and it sets where the ions near the interface end up, and so the interface's dipole. Melting eight pairs again in r²SCAN moved their mean barriers by up to 0.7 eV, and the standard errors leave that out.", "A stack has a gap if r²SCAN gives it over 0.3 eV at its one k-point. The others are averaged in, and the mean is unsound if they are the majority.", "By our own rule, a cell is partly crystallised if its cations' strongest Bragg peak is over half a perfect crystal's. Glassy ones have 0.15 to 0.4 of it, and some lie between.", "The hybrid's gaps of these glasses can miss those of real films by about 2 eV either way. Silica's is 9.9 eV against a measured 8.9 (Afanas'ev and Stesmans, 2000)."], "this_stack": {"electron_barrier_ev": null, "hole_barrier_ev": null, "r2scan_gap_at_one_k_point_ev": 0.078}, "mean_of_all_stacks": {"electron_barrier_ev": null, "hole_barrier_ev": null, "percent_with_a_gap": 0.0}, "partly_crystallised": false, "strongest_bragg_peak_of_the_cations": 0.153, "mean_atom_of_the_channel_faces": {"bonds_to_insulator_anions": 1.812, "bonds_to_insulator_cations": 0.25, "bonds_along_the_face": 0.125, "share_with_under_four_bonds": 0.0}, "largest_force_left_ev_angstrom": 0.107, "quench_ps": 13.8, "structure_from_learned_potential": {"lattice_angstrom": [[11.106, 0.0, 0.0], [0.0, 11.106, 0.0], [0.0, 0.0, 33.188]], "sites_fractional": [["Si", 0.0143, 0.0133, 0.4143], ["Ge", 0.2176, 0.2251, 0.423], ["Si", 0.9686, 0.4651, 0.4239], ["Ge", 0.2801, 0.7859, 0.4155], ["Si", 0.5004, 0.979, 0.4225], ["Ge", 0.7518, 0.279, 0.4176], ["Si", 0.5084, 0.5075, 0.4248], ["Ge", 0.7047, 0.731, 0.4236], ["Si", 0.1058, 0.3615, 0.3784], ["Ge", 0.3805, 0.1246, 0.3819], ["Si", 0.1292, 0.8846, 0.3728], ["Ge", 0.3817, 0.6226, 0.3788], ["Si", 0.6129, 0.3857, 0.3756], ["Ge", 0.8699, 0.1276, 0.3773], ["Si", 0.6094, 0.8655, 0.3751], ["Ge", 0.8756, 0.6274, 0.3837], ["Si", 0.996, 0.2437, 0.3334], ["Ge", 0.2563, 0.0078, 0.3339], ["Si", 0.002, 0.7481, 0.3372], ["Ge", 0.2412, 0.4965, 0.3386], ["Si", 0.5004, 0.2484, 0.3365], ["Ge", 0.7424, 0.9964, 0.3364], ["Si", 0.4965, 0.7425, 0.3332], ["Ge", 0.7497, 0.5066, 0.3365], ["Si", 0.1223, 0.125, 0.2928], ["Ge", 0.3778, 0.375, 0.2928], ["Si", 0.1223, 0.625, 0.2928], ["Ge", 0.3778, 0.875, 0.2928], ["Si", 0.6223, 0.125, 0.2928], ["Ge", 0.8778, 0.375, 0.2928], ["Si", 0.6223, 0.625, 0.2928], ["Ge", 0.8778, 0.875, 0.2928], ["Si", 0.0027, 0.0, 0.251], ["Ge", 0.2472, 0.25, 0.251], ["Si", 0.0027, 0.5, 0.251], ["Ge", 0.2472, 0.75, 0.251], ["Si", 0.5027, 0.0, 0.251], ["Ge", 0.7472, 0.25, 0.251], ["Si", 0.5027, 0.5, 0.251], ["Ge", 0.7472, 0.75, 0.251], ["Si", 0.1223, 0.375, 0.2092], ["Ge", 0.3778, 0.125, 0.2092], ["Si", 0.1223, 0.875, 0.2092], ["Ge", 0.3778, 0.625, 0.2092], ["Si", 0.6223, 0.375, 0.2092], ["Ge", 0.8778, 0.125, 0.2092], ["Si", 0.6223, 0.875, 0.2092], ["Ge", 0.8778, 0.625, 0.2092], ["Si", 0.0027, 0.25, 0.1673], ["Ge", 0.2472, 0.0, 0.1673], ["Si", 0.0027, 0.75, 0.1673], ["Ge", 0.2472, 0.5, 0.1673], ["Si", 0.5027, 0.25, 0.1673], ["Ge", 0.7472, 0.0, 0.1673], ["Si", 0.5027, 0.75, 0.1673], ["Ge", 0.7472, 0.5, 0.1673], ["Si", 0.1223, 0.125, 0.1255], ["Ge", 0.3778, 0.375, 0.1255], ["Si", 0.1223, 0.625, 0.1255], ["Ge", 0.3778, 0.875, 0.1255], ["Si", 0.6223, 0.125, 0.1255], ["Ge", 0.8778, 0.375, 0.1255], ["Si", 0.6223, 0.625, 0.1255], ["Ge", 0.8778, 0.875, 0.1255], ["Si", 0.0056, 0.0017, 0.0845], ["Ge", 0.2484, 0.2525, 0.0797], ["Si", 0.0066, 0.5026, 0.0827], ["Ge", 0.2526, 0.7446, 0.087], ["Si", 0.4978, 0.0098, 0.0821], ["Ge", 0.7476, 0.2484, 0.0836], ["Si", 0.5086, 0.4966, 0.082], ["Ge", 0.75, 0.7459, 0.0825], ["Si", 0.131, 0.39, 0.0376], ["Ge", 0.3844, 0.1402, 0.0336], ["Si", 0.1256, 0.8667, 0.0484], ["Ge", 0.3861, 0.6312, 0.045], ["Si", 0.6282, 0.3695, 0.0383], ["Ge", 0.9009, 0.1455, 0.0432], ["Si", 0.6267, 0.8831, 0.045], ["Ge", 0.8839, 0.624, 0.0392], ["Si", 0.9742, 0.3058, 0.9971], ["Ge", 0.2554, 0.9779, 0.0055], ["Si", 0.036, 0.7335, 0.0011], ["Ge", 0.2477, 0.5416, 0.9963], ["Si", 0.5434, 0.2425, 0.9854], ["Ge", 0.7547, 0.0252, 0.0094], ["Si", 0.4855, 0.7791, 0.0048], ["Ge", 0.797, 0.4526, 0.0019], ["N", 0.6557, 0.3653, 0.8659], ["Si", 0.8185, 0.7529, 0.5878], ["N", 0.2156, 0.7258, 0.8612], ["N", 0.7618, 0.0744, 0.6432], ["N", 0.2241, 0.1017, 0.6969], ["N", 0.2171, 0.0752, 0.5682], ["Si", 0.7292, 0.15, 0.7682], ["N", 0.8142, 0.8296, 0.5415], ["N", 0.8667, 0.1328, 0.8503], ["N", 0.5578, 0.9679, 0.8442], ["B", 0.5765, 0.5599, 0.7619], ["N", 0.7837, 0.7447, 0.9503], ["Si", 0.9305, 0.7117, 0.8079], ["B", 0.8406, 0.3043, 0.5673], ["B", 0.185, 0.8555, 0.6164], ["Si", 0.0758, 0.9991, 0.4812], ["N", 0.2237, 0.8037, 0.7816], ["N", 0.1905, 0.737, 0.6393], ["B", 0.2478, 0.4238, 0.7058], ["Si", 0.2011, 0.0209, 0.9131], ["Si", 0.6889, 0.5817, 0.6474], ["N", 0.5298, 0.5592, 0.6509], ["B", 0.107, 0.8017, 0.8722], ["B", 0.7347, 0.7807, 0.5108], ["N", 0.3355, 0.9121, 0.8449], ["B", 0.7889, 0.9745, 0.6162], ["Si", 0.4229, 0.8985, 0.9359], ["N", 0.5064, 0.5936, 0.5679], ["B", 0.7088, 0.9501, 0.4709], ["B", 0.8861, 0.4872, 0.679], ["Si", 0.3297, 0.2978, 0.8468], ["Si", 0.8235, 0.0833, 0.6892], ["N", 0.8244, 0.9346, 0.7045], ["Si", 0.07, 0.5624, 0.7407], ["B", 0.8059, 0.1385, 0.6081], ["B", 0.9303, 0.0931, 0.8163], ["N", 0.6737, 0.7831, 0.8789], ["N", 0.8487, 0.3928, 0.4451], ["N", 0.623, 0.4172, 0.5932], ["N", 0.4548, 0.2284, 0.7314], ["N", 0.7636, 0.0349, 0.4991], ["Si", 0.5564, 0.1682, 0.6959], ["B", 0.5059, 0.9225, 0.727], ["B", 0.6426, 0.8688, 0.8486], ["Si", 0.1466, 0.7162, 0.8154], ["N", 0.1529, 0.003, 0.9621], ["N", 0.746, 0.5014, 0.9522], ["N", 0.1147, 0.6927, 0.7143], ["B", 0.5629, 0.9154, 0.8022], ["B", 0.077, 0.9042, 0.9457], ["Si", 0.6932, 0.3431, 0.6318], ["N", 0.3588, 0.5274, 0.9548], ["N", 0.2502, 0.8505, 0.7006], ["B", 0.4577, 0.5473, 0.6873], ["B", 0.7736, 0.1368, 0.8725], ["Si", 0.8949, 0.9272, 0.75], ["N", 0.1318, 0.1488, 0.892], ["N", 0.1877, 0.7133, 0.4572], ["Si", 0.4955, 0.3123, 0.774], ["N", 0.6917, 0.4866, 0.511], ["Si", 0.3468, 0.132, 0.5396], ["N", 0.3781, 0.8775, 0.9849], ["N", 0.018, 0.0158, 0.5295], ["N", 0.5142, 0.3002, 0.9367], ["N", 0.8018, 0.9722, 0.9563], ["B", 0.4873, 0.9887, 0.5573], ["N", 0.6572, 0.662, 0.7662], ["N", 0.8069, 0.2656, 0.6053], ["N", 0.6959, 0.2468, 0.4707], ["N", 0.5714, 0.2403, 0.6504], ["B", 0.1323, 0.6042, 0.4574], ["B", 0.7502, 0.6853, 0.8642], ["N", 0.4667, 0.1241, 0.5755], ["N", 0.9832, 0.8377, 0.9666], ["B", 0.323, 0.3998, 0.6515], ["N", 0.4427, 0.184, 0.8591], ["N", 0.4248, 0.4321, 0.4571], ["N", 0.2629, 0.9498, 0.6288], ["Si", 0.8639, 0.9845, 0.5348], ["N", 0.6942, 0.1407, 0.7185], ["Si", 0.646, 0.7921, 0.9308], ["N", 0.8667, 0.3311, 0.5312], ["N", 0.9519, 0.1558, 0.6955], ["B", 0.1182, 0.9906, 0.5582], ["N", 0.5753, 0.9296, 0.9337], ["B", 0.6889, 0.1212, 0.4766], ["N", 0.7754, 0.5937, 0.8929], ["B", 0.7854, 0.6156, 0.9353], ["N", 0.0178, 0.2654, 0.951], ["N", 0.3902, 0.376, 0.6158], ["B", 0.2302, 0.6578, 0.6107], ["Si", 0.304, 0.9737, 0.6768], ["N", 0.9733, 0.9254, 0.4529], ["B", 0.645, 0.5897, 0.4899], ["N", 0.1112, 0.1081, 0.4433], ["N", 0.5258, 0.5344, 0.905], ["N", 0.3628, 0.753, 0.524], ["N", 0.1816, 0.446, 0.7436], ["Si", 0.5632, 0.2473, 0.8878], ["B", 0.9716, 0.6073, 0.6185], ["N", 0.628, 0.2315, 0.7945], ["N", 0.3551, 0.3225, 0.7945], ["Si", 0.7358, 0.8386, 0.6769], ["N", 0.5077, 0.5901, 0.7244], ["Si", 0.4191, 0.4252, 0.9208], ["B", 0.2611, 0.6897, 0.5421], ["N", 0.4148, 0.0054, 0.5197], ["N", 0.2663, 0.6128, 0.5774], ["N", 0.1097, 0.875, 0.5823], ["B", 0.2523, 0.2021, 0.6673], ["N", 0.2737, 0.0517, 0.778], ["N", 0.5338, 0.8774, 0.5694], ["Si", 0.4493, 0.2246, 0.6144], ["N", 0.3379, 0.4936, 0.6826], ["Si", 0.6145, 0.7021, 0.7196], ["Si", 0.3497, 0.8896, 0.4958], ["B", 0.3203, 0.7988, 0.8701], ["B", 0.8655, 0.4402, 0.7558], ["N", 0.0696, 0.5074, 0.4585], ["N", 0.6216, 0.0302, 0.4509], ["N", 0.7938, 0.6713, 0.8248], ["B", 0.1906, 0.7452, 0.6827], ["N", 0.7294, 0.8244, 0.4694], ["N", 0.3572, 0.0196, 0.9125], ["N", 0.8649, 0.7922, 0.7703], ["N", 0.8534, 0.064, 0.7793], ["N", 0.8303, 0.0399, 0.5814], ["B", 0.1513, 0.1028, 0.7858], ["N", 0.1767, 0.2786, 0.8311], ["B", 0.0663, 0.758, 0.5647], ["N", 0.6147, 0.6026, 0.4475], ["N", 0.1136, 0.8921, 0.904], ["Si", 0.4289, 0.028, 0.8645], ["N", 0.7247, 0.6869, 0.6831], ["N", 0.9701, 0.6933, 0.5882], ["B", 0.1586, 0.7836, 0.4926], ["Si", 0.3267, 0.9127, 0.7939], ["Si", 0.7785, 0.3666, 0.4919], ["N", 0.0224, 0.786, 0.8403], ["N", 0.3252, 0.2578, 0.5151], ["N", 0.7594, 0.4476, 0.665], ["N", 0.1318, 0.2026, 0.7569], ["Si", 0.3404, 0.3216, 0.4719], ["N", 0.6465, 0.1295, 0.9809], ["N", 0.1313, 0.7156, 0.5292], ["Si", 0.4433, 0.6399, 0.9307], ["Si", 0.071, 0.1087, 0.7191], ["B", 0.8581, 0.8501, 0.9559], ["Si", 0.5055, 0.7406, 0.5488], ["N", 0.9636, 0.5393, 0.6499], ["Si", 0.656, 0.5457, 0.5599], ["Si", 0.1465, 0.8328, 0.7384], ["N", 0.3313, 0.3915, 0.8837], ["N", 0.0504, 0.9575, 0.741], ["N", 0.6765, 0.1399, 0.8981], ["Si", 0.2016, 0.3233, 0.7796], ["N", 0.0628, 0.089, 0.8186], ["N", 0.3974, 0.8794, 0.4456], ["N", 0.4397, 0.0224, 0.7033], ["N", 0.5439, 0.713, 0.9615], ["Si", 0.4897, 0.4917, 0.6054], ["N", 0.9287, 0.4907, 0.7235], ["N", 0.7829, 0.8526, 0.6269], ["N", 0.8183, 0.3923, 0.7879], ["N", 0.322, 0.1565, 0.6343], ["N", 0.7368, 0.6253, 0.5982], ["B", 0.0716, 0.2132, 0.9217], ["B", 0.7368, 0.7429, 0.7906], ["Si", 0.6853, 0.3726, 0.8124], ["N", 0.3913, 0.7721, 0.9058], ["N", 0.4706, 0.9129, 0.7705], ["Si", 0.3426, 0.1179, 0.736], ["Si", 0.6705, 0.4834, 0.9028], ["N", 0.0508, 0.6173, 0.7896], ["N", 0.1971, 0.9088, 0.4934], ["N", 0.2386, 0.325, 0.675], ["N", 0.5917, 0.8515, 0.7061], ["B", 0.2685, 0.0618, 0.6074], ["N", 0.5736, 0.4455, 0.7829], ["B", 0.1166, 0.1765, 0.8476], ["N", 0.1354, 0.643, 0.9809], ["N", 0.6425, 0.6897, 0.5208], ["N", 0.6715, 0.851, 0.8066], ["Si", 0.6739, 0.0439, 0.9388]]}, "structure_after_r2scan": {"lattice_angstrom": [[11.106, 0.0, 0.0], [0.0, 11.106, 0.0], [0.0, 0.0, 33.188]], "sites_fractional": [["Si", 0.0134, 0.0142, 0.4139], ["Ge", 0.2136, 0.2268, 0.4242], ["Si", 0.9703, 0.4627, 0.424], ["Ge", 0.2771, 0.7845, 0.4162], ["Si", 0.4977, 0.9767, 0.4222], ["Ge", 0.7508, 0.2793, 0.4173], ["Si", 0.5071, 0.5048, 0.4246], ["Ge", 0.7022, 0.7304, 0.4236], ["Si", 0.1043, 0.3597, 0.378], ["Ge", 0.3782, 0.1253, 0.3825], ["Si", 0.1297, 0.8823, 0.3723], ["Ge", 0.3775, 0.6208, 0.3784], ["Si", 0.6125, 0.3844, 0.3745], ["Ge", 0.8665, 0.1272, 0.3763], ["Si", 0.6076, 0.8643, 0.3746], ["Ge", 0.8759, 0.6275, 0.3842], ["Si", 0.995, 0.2433, 0.3334], ["Ge", 0.2559, 0.0076, 0.3344], ["Si", 0.0009, 0.7477, 0.3372], ["Ge", 0.2387, 0.4936, 0.3382], ["Si", 0.4984, 0.2471, 0.3364], ["Ge", 0.7406, 0.994, 0.3361], ["Si", 0.4946, 0.7408, 0.3333], ["Ge", 0.7502, 0.5065, 0.3367], ["Si", 0.1223, 0.125, 0.2928], ["Ge", 0.3778, 0.375, 0.2928], ["Si", 0.1223, 0.625, 0.2928], ["Ge", 0.3778, 0.875, 0.2928], ["Si", 0.6223, 0.125, 0.2928], ["Ge", 0.8778, 0.375, 0.2928], ["Si", 0.6223, 0.625, 0.2928], ["Ge", 0.8778, 0.875, 0.2928], ["Si", 0.0027, 0.0, 0.251], ["Ge", 0.2472, 0.25, 0.251], ["Si", 0.0027, 0.5, 0.251], ["Ge", 0.2472, 0.75, 0.251], ["Si", 0.5027, 0.0, 0.251], ["Ge", 0.7472, 0.25, 0.251], ["Si", 0.5027, 0.5, 0.251], ["Ge", 0.7472, 0.75, 0.251], ["Si", 0.1223, 0.375, 0.2092], ["Ge", 0.3778, 0.125, 0.2092], ["Si", 0.1223, 0.875, 0.2092], ["Ge", 0.3778, 0.625, 0.2092], ["Si", 0.6223, 0.375, 0.2092], ["Ge", 0.8778, 0.125, 0.2092], ["Si", 0.6223, 0.875, 0.2092], ["Ge", 0.8778, 0.625, 0.2092], ["Si", 0.0027, 0.25, 0.1673], ["Ge", 0.2472, 0.0, 0.1673], ["Si", 0.0027, 0.75, 0.1673], ["Ge", 0.2472, 0.5, 0.1673], ["Si", 0.5027, 0.25, 0.1673], ["Ge", 0.7472, 0.0, 0.1673], ["Si", 0.5027, 0.75, 0.1673], ["Ge", 0.7472, 0.5, 0.1673], ["Si", 0.1223, 0.125, 0.1255], ["Ge", 0.3778, 0.375, 0.1255], ["Si", 0.1223, 0.625, 0.1255], ["Ge", 0.3778, 0.875, 0.1255], ["Si", 0.6223, 0.125, 0.1255], ["Ge", 0.8778, 0.375, 0.1255], ["Si", 0.6223, 0.625, 0.1255], ["Ge", 0.8778, 0.875, 0.1255], ["Si", 0.0037, 0.0017, 0.0846], ["Ge", 0.2493, 0.2509, 0.0798], ["Si", 0.0067, 0.5035, 0.0829], ["Ge", 0.2518, 0.7432, 0.0869], ["Si", 0.4978, 0.0083, 0.0819], ["Ge", 0.7472, 0.2467, 0.0834], ["Si", 0.509, 0.4941, 0.0823], ["Ge", 0.7488, 0.7466, 0.0828], ["Si", 0.1287, 0.3862, 0.0385], ["Ge", 0.3822, 0.1365, 0.0328], ["Si", 0.1242, 0.8662, 0.049], ["Ge", 0.3856, 0.6281, 0.0449], ["Si", 0.6268, 0.3672, 0.0377], ["Ge", 0.8992, 0.1426, 0.0419], ["Si", 0.6249, 0.8802, 0.0442], ["Ge", 0.8798, 0.6215, 0.0396], ["Si", 0.973, 0.304, 0.9971], ["Ge", 0.2517, 0.9745, 0.0052], ["Si", 0.0319, 0.7316, 0.002], ["Ge", 0.2454, 0.5343, 0.996], ["Si", 0.5413, 0.2384, 0.9852], ["Ge", 0.7525, 0.0225, 0.0082], ["Si", 0.482, 0.7767, 0.0044], ["Ge", 0.7956, 0.448, 0.0017], ["N", 0.6502, 0.3602, 0.8654], ["Si", 0.8118, 0.7527, 0.5886], ["N", 0.2076, 0.7206, 0.8615], ["N", 0.7565, 0.0761, 0.6429], ["N", 0.2168, 0.0953, 0.6968], ["N", 0.2132, 0.0685, 0.5681], ["Si", 0.7449, 0.1803, 0.7687], ["N", 0.8081, 0.8287, 0.5417], ["N", 0.8641, 0.1362, 0.8503], ["N", 0.5484, 0.9579, 0.8448], ["B", 0.5699, 0.553, 0.7608], ["N", 0.7802, 0.7386, 0.95], ["Si", 0.9205, 0.7069, 0.8084], ["B", 0.8382, 0.3017, 0.5654], ["B", 0.1693, 0.8516, 0.617], ["Si", 0.0717, 0.9989, 0.4813], ["N", 0.2098, 0.797, 0.7821], ["N", 0.1692, 0.7309, 0.6391], ["B", 0.2419, 0.4201, 0.7055], ["Si", 0.1956, 0.0161, 0.9133], ["Si", 0.6804, 0.5819, 0.6467], ["N", 0.5213, 0.559, 0.6493], ["B", 0.0993, 0.7965, 0.8728], ["B", 0.7294, 0.78, 0.5112], ["N", 0.324, 0.9071, 0.845], ["B", 0.7832, 0.9744, 0.6167], ["Si", 0.4182, 0.893, 0.9357], ["N", 0.4992, 0.5919, 0.5661], ["B", 0.7065, 0.9485, 0.4704], ["B", 0.8763, 0.4822, 0.6773], ["Si", 0.3249, 0.291, 0.8454], ["Si", 0.8206, 0.0867, 0.6888], ["N", 0.8113, 0.9392, 0.7059], ["Si", 0.0596, 0.5529, 0.7418], ["B", 0.7993, 0.1379, 0.6074], ["B", 0.9273, 0.0912, 0.8163], ["N", 0.6674, 0.7752, 0.8789], ["N", 0.8473, 0.3926, 0.4441], ["N", 0.6159, 0.4178, 0.591], ["N", 0.4537, 0.2177, 0.7294], ["N", 0.7601, 0.0333, 0.4985], ["Si", 0.5715, 0.1933, 0.6962], ["B", 0.4924, 0.909, 0.7278], ["B", 0.6341, 0.8605, 0.8486], ["Si", 0.1356, 0.7086, 0.8164], ["N", 0.1477, 0.9999, 0.9624], ["N", 0.746, 0.4959, 0.9517], ["N", 0.0945, 0.6826, 0.7149], ["B", 0.5527, 0.904, 0.8027], ["B", 0.0715, 0.9008, 0.9461], ["Si", 0.6886, 0.344, 0.6287], ["N", 0.3533, 0.5219, 0.9535], ["N", 0.2274, 0.838, 0.7005], ["B", 0.449, 0.5456, 0.6857], ["B", 0.7692, 0.1355, 0.8719], ["Si", 0.8838, 0.9295, 0.7516], ["N", 0.1276, 0.1448, 0.8922], ["N", 0.1826, 0.7116, 0.4567], ["Si", 0.4895, 0.301, 0.7733], ["N", 0.6914, 0.4864, 0.5098], ["Si", 0.3399, 0.1292, 0.5402], ["N", 0.3729, 0.872, 0.9848], ["N", 0.0127, 0.0148, 0.5291], ["N", 0.5086, 0.2946, 0.9362], ["N", 0.7978, 0.9663, 0.9554], ["B", 0.4816, 0.9872, 0.5568], ["N", 0.6506, 0.6551, 0.7655], ["N", 0.802, 0.2648, 0.6032], ["N", 0.6948, 0.2449, 0.4695], ["N", 0.568, 0.2456, 0.6485], ["B", 0.1319, 0.6002, 0.4579], ["B", 0.7438, 0.6783, 0.8637], ["N", 0.4617, 0.1221, 0.5751], ["N", 0.9787, 0.8331, 0.9671], ["B", 0.3174, 0.3963, 0.6514], ["N", 0.434, 0.1764, 0.8587], ["N", 0.4224, 0.4276, 0.4557], ["N", 0.2485, 0.9445, 0.63], ["Si", 0.8582, 0.9832, 0.5352], ["N", 0.7056, 0.1654, 0.7178], ["Si", 0.6419, 0.7867, 0.9306], ["N", 0.8686, 0.3271, 0.5293], ["N", 0.9542, 0.1508, 0.6914], ["B", 0.1109, 0.9882, 0.5587], ["N", 0.5706, 0.9239, 0.9338], ["B", 0.6866, 0.1189, 0.4756], ["N", 0.7739, 0.588, 0.8923], ["B", 0.7838, 0.6108, 0.9348], ["N", 0.0153, 0.2659, 0.9508], ["N", 0.3829, 0.3748, 0.615], ["B", 0.2206, 0.6549, 0.6116], ["Si", 0.2877, 0.959, 0.6787], ["N", 0.9708, 0.9244, 0.4514], ["B", 0.6428, 0.5878, 0.4891], ["N", 0.1072, 0.109, 0.4427], ["N", 0.5249, 0.5305, 0.9056], ["N", 0.3567, 0.7518, 0.5226], ["N", 0.174, 0.4398, 0.7433], ["Si", 0.5553, 0.241, 0.887], ["B", 0.966, 0.6064, 0.6184], ["N", 0.6147, 0.2223, 0.7947], ["N", 0.3489, 0.3142, 0.7927], ["Si", 0.7265, 0.8392, 0.6781], ["N", 0.5027, 0.5826, 0.723], ["Si", 0.4178, 0.4205, 0.9197], ["B", 0.2536, 0.6905, 0.5417], ["N", 0.4097, 0.0051, 0.5189], ["N", 0.2606, 0.6189, 0.5776], ["N", 0.0973, 0.8737, 0.5821], ["B", 0.2468, 0.1951, 0.6676], ["N", 0.2671, 0.0465, 0.7773], ["N", 0.5273, 0.8751, 0.5682], ["Si", 0.4399, 0.2228, 0.614], ["N", 0.3275, 0.4948, 0.6812], ["Si", 0.6085, 0.6959, 0.719], ["Si", 0.3443, 0.8886, 0.4954], ["B", 0.3123, 0.7935, 0.8702], ["B", 0.8593, 0.4068, 0.7515], ["N", 0.0735, 0.5001, 0.4585], ["N", 0.6202, 0.0285, 0.4495], ["N", 0.784, 0.6607, 0.8241], ["B", 0.1677, 0.7356, 0.6826], ["N", 0.7263, 0.8229, 0.4694], ["N", 0.3516, 0.0132, 0.9125], ["N", 0.8581, 0.7906, 0.7708], ["N", 0.8517, 0.0684, 0.7791], ["N", 0.8237, 0.0385, 0.5813], ["B", 0.1447, 0.0966, 0.7856], ["N", 0.1726, 0.2708, 0.8308], ["B", 0.0573, 0.7578, 0.5644], ["N", 0.6132, 0.6007, 0.4463], ["N", 0.1076, 0.8875, 0.9044], ["Si", 0.4209, 0.0207, 0.8643], ["N", 0.7193, 0.685, 0.6825], ["N", 0.9627, 0.6913, 0.5877], ["B", 0.1516, 0.7822, 0.4922], ["Si", 0.3153, 0.9059, 0.7938], ["Si", 0.7767, 0.3646, 0.4915], ["N", 0.0121, 0.7767, 0.8418], ["N", 0.3201, 0.2551, 0.5152], ["N", 0.7509, 0.4456, 0.6632], ["N", 0.1184, 0.1962, 0.7574], ["Si", 0.3364, 0.3212, 0.4728], ["N", 0.6446, 0.126, 0.9797], ["N", 0.1248, 0.7158, 0.5286], ["Si", 0.4396, 0.6357, 0.9303], ["Si", 0.0652, 0.1026, 0.7188], ["B", 0.8531, 0.844, 0.956], ["Si", 0.4974, 0.7387, 0.5478], ["N", 0.9547, 0.5372, 0.6497], ["Si", 0.6501, 0.547, 0.5589], ["Si", 0.1288, 0.8234, 0.7392], ["N", 0.3364, 0.3889, 0.8809], ["N", 0.0396, 0.9529, 0.7408], ["N", 0.6697, 0.1339, 0.8968], ["Si", 0.1946, 0.3142, 0.7785], ["N", 0.0592, 0.0813, 0.8194], ["N", 0.3942, 0.878, 0.4449], ["N", 0.4173, 0.9955, 0.7053], ["N", 0.5391, 0.7081, 0.9617], ["Si", 0.4817, 0.4909, 0.604], ["N", 0.9179, 0.475, 0.7232], ["N", 0.7762, 0.853, 0.6277], ["N", 0.805, 0.3367, 0.7796], ["N", 0.3126, 0.1538, 0.6332], ["N", 0.7284, 0.6258, 0.5976], ["B", 0.0698, 0.211, 0.9219], ["B", 0.7275, 0.7363, 0.7905], ["Si", 0.6706, 0.3609, 0.8121], ["N", 0.3852, 0.7667, 0.9056], ["N", 0.4603, 0.8986, 0.7716], ["Si", 0.3414, 0.1035, 0.7344], ["Si", 0.6691, 0.4782, 0.9027], ["N", 0.0393, 0.6092, 0.7905], ["N", 0.1917, 0.9067, 0.4912], ["N", 0.2392, 0.3186, 0.6761], ["N", 0.5849, 0.8451, 0.707], ["B", 0.2608, 0.0554, 0.6083], ["N", 0.5678, 0.4378, 0.7812], ["B", 0.1115, 0.1694, 0.8477], ["N", 0.1335, 0.6399, 0.9832], ["N", 0.6374, 0.6879, 0.52], ["N", 0.6637, 0.8436, 0.8066], ["Si", 0.6699, 0.0385, 0.9379]]}, "definitions": "The barrier for holes is the channel's valence edge less the insulator's, and that for electrons is the insulator's conduction edge less the channel's. By our own rule, the glass's valence edge passes over one filled level for every 20 anions, which in oxides usually puts it 0.2 to 0.7 eV under the highest, and with nitrogen can put it further. Its conduction edge passes over up to as many empty levels that are spread over fewer than ten atoms.", "notes_on_the_results": {"why_null": "Most of this design's stacks have no gap, so charge can cross their interfaces and pin the line-up. The mean barriers are left null, as are those of each stack with no gap."}, "run_times": ["r²SCAN and HSE06 on the channel's crystal in our DFT code (8 atoms): 40 s on 16 vCPUs (AMD EPYC).", "melt, quench and vibrations of the glass with PET-MAD, 6 runs (143 atoms): 3,336 to 3,526 s each on 4 vCPUs (AMD EPYC).", "r²SCAN relaxation of the glass in our DFT code, 5 runs (143 atoms): 139 to 373 s each on 16 vCPUs (AMD EPYC, Intel Xeon).", "levels of the glass in our DFT code, once with HSE06 and twice with dielectric-dependent PBE0, 5 runs (143 atoms): 157 to 304 s each on 16 vCPUs (AMD EPYC).", "r²SCAN relaxation of the glass in our DFT code, with no result: 268 s on 16 vCPUs (AMD EPYC).", "melt and quench of the insulator on the channel with PET-MAD, 10 runs (272 atoms): 706 to 1,615 s each on 16 vCPUs (AMD EPYC, Intel Xeon).", "r²SCAN relaxation of the stack in our DFT code, 10 runs (272 atoms): 162 to 262 s each on 16 vCPUs (AMD EPYC, Intel Xeon)."]}